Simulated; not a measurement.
{"formula": "AcH2", "space_group": "Fm-3m", "property": "plasma frequency and Fermi velocity", "method": {"name": "r²SCAN", "program": "The DFT code and BoltzTraP2 26.3.1", "known_error": "In our tests on 28 metals, its plasma frequencies missed the measured ones by 13% in the median and were mostly too high, most of all in the magnets Fe and FeSn, at 1.7 and 2.6 times the measured."}, "notes": ["BoltzTraP2 interpolated the bands from 145 irreducible k-points. The sums over the Fermi surface are at 300 K, without spin–orbit coupling. The plasma frequency is Drude's, unscreened. All electrons are taken to have one mean free path λ, which isn't calculated. Correlations that make electrons heavier are left out."], "structure": {"cell": {"a": 5.919}, "sites": [["Ac", "4a", 0, 0, 0], ["H", "8c", 0.25, 0.25, 0.25]], "relaxed_in": "r²SCAN", "starting_structure": "a calculated one from the Materials Project"}, "values": {"plasma_frequency_eV": 4.07, "rms_fermi_velocity_1e5_m_per_s": 6.15, "resistivity_times_mean_free_path_1e-16_ohm_m2": 18.7}, "ground_state": {"method": "r²SCAN", "program": "dft", "energy_above_hull_meV_per_atom": 0, "magnetic_order": "none"}, "notes_on_the_results": {"notes": ["On their own k-mesh, these sums have 0.29 states per eV and atom at the Fermi level."]}, "run_times": {"this_property": ["r²SCAN single point with band energies, 3 runs (3 atoms, 1,024 k-points): from 3 s (bands at 56 k-points) to 5 s (bands at 320 k-points) on 4 vCPUs (AMD EPYC), summing to 11 s.", "BoltzTraP2, band interpolation and Boltzmann transport, 2 runs (3 atoms, 1 band): 4 s (56 irreducible k-points) and 5 s (145 irreducible k-points) on 4 vCPUs (Intel Xeon).", "Together these used 80 vCPU-seconds."]}}